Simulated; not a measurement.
{"formula": "CsLaMnTe3", "space_group": "Cmcm", "property": "electric field gradients and quadrupole couplings", "method": {"name": "r²SCAN+rVV10", "program": "dft", "known_error": "In our tests on 74 crystals, none a known magnet or with a U, 83 quadrupole couplings lay typically 10% from the measured ones, but small ones can be far off, and in four salts with nearly degenerate d orbitals Fe's Mössbauer splittings were mostly 1.6 to 3 times too large."}, "notes": ["The gradients are for atoms at rest. Vzz is the tensor's principal value of largest size. A coupling is the size of eQVzz/h, for the isotope's tabulated quadrupole moment Q (Stone, IAEA, INDC(NDS)-0833, 2021). A site's number counts its element's sites in the structure's order.", "Spin–orbit coupling is left out, which can move the gradients at and beside Te. In our tests it moved some heavy elements' by next to nothing, and Bi's in Bi₂Se₃ by over half.", "The gradients are those of the magnetic state, whose order, uneven filling of the orbitals or slight distortion can give a site a gradient or an asymmetry that the structure's symmetry forbids. Where it makes a site's atoms differ, the largest is given. An NQR line leaves out the hyperfine field of that order, which would split it.", "The remaining notes are on the crystal's structure and ground state.", "Without a U, the gap in r²SCAN+rVV10 of a compound with moments on an open d shell can be several times too narrow.", "With spin–orbit coupling a gap in r²SCAN+rVV10 is usually too narrow, so it needn't be nearer the real one than the gap without.", "r²SCAN+rVV10 can choose the wrong magnetic order, or give one to a crystal that really has none."], "caution": "The crystal's structure or ground state is in some doubt; see the notes after the results.", "values": {"sites": {"Cs": {"Vzz_1e21_V_per_m2": 1.75, "asymmetry": 0.69, "isotope": "133Cs", "quadrupole_coupling_size_MHz": 0.145, "highest_NQR_line_MHz": 0.029}, "La": {"Vzz_1e21_V_per_m2": 4.24, "asymmetry": 0.1, "isotope": "139La", "quadrupole_coupling_size_MHz": 21.1, "highest_NQR_line_MHz": 4.52}, "Mn": {"Vzz_1e21_V_per_m2": -2.85, "asymmetry": 0.1, "Vzz_axis": "along c", "isotope": "55Mn", "quadrupole_coupling_size_MHz": 22.8, "highest_NQR_line_MHz": 6.82}, "Te1": {"Vzz_1e21_V_per_m2": 11.8, "asymmetry": 0.58}, "Te2": {"Vzz_1e21_V_per_m2": 12.7, "asymmetry": 0.12}}}, "structure": {"cell": {"a": 4.607, "b": 16.521, "c": 12.246}, "sites": [["Cs", "4c", 0, 0.2582, 0.25], ["La", "4a", 0, 0, 0], ["Mn", "4c", 0, 0.5402, 0.25], ["Te", "4c", 0, 0.943, 0.25], ["Te", "8f", 0, 0.3718, 0.5636]], "relaxed_in": "r²SCAN+rVV10", "starting_structure": "a calculated one from the Open Quantum Materials Database"}, "ground_state": {"method": "r²SCAN+rVV10", "program": "dft", "energy_above_hull_meV_per_atom": 11, "magnetic_order": "antiferromagnetic"}, "notes_on_the_results": {"notes": ["By Löwdin's projections, Mn's d orbitals hold 5.37 electrons, and dxy + dx²−y² − (dxz + dyz)/2 − dz² is −0.03, with z along the axis of Vzz. These counts move charge from anions to cations, so they compare only between sites with like neighbours, and to about 0.03 electron. A positive imbalance makes Vzz more positive, but uneven p orbitals, which aren't counted, often outweigh it.", "The remaining notes are on the crystal's structure and ground state.", "The ground state's band edges weren't searched for again with spin–orbit coupling, so its gap with that may be too wide."]}, "run_times": {"this_property": ["r²SCAN+rVV10 single point with electric field gradients (24 atoms, 48 k-points, spin-polarised): 92 s on 16 vCPUs (Intel Xeon).", "r²SCAN+rVV10 single point (24 atoms, 48 k-points, spin-polarised): 2.0 min on 16 vCPUs (Intel Xeon).", "Together these used 56 vCPU-minutes."]}}